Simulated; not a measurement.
{"formula": "Rb2SrMnBr6", "space_group": "Fm-3m", "property": "effective masses", "method": {"name": "r²SCAN+U+rVV10 without spin–orbit coupling or phonons, as the bare bands' conductivity masses, averaged over each edge's carriers at 300 K", "program": "The DFT code and BoltzTraP2 26.3.1"}, "notes": ["The distance to the next band is the least at one k-point, among the states within 0.1 eV of the edge.", "The masses are averaged over magnetic domains.", "Spin–orbit coupling splits a degenerate valence top, and in our tests on nine cubic crystals made the holes' density-of-states mass 1.8 times lighter.", "The moments are held in their order, which a real crystal may have lost at 300 K. Another order, even of nearly the same energy, can halve or double a heavy mass.", "These masses can depend strongly on the U, and with the same U two codes differed by a quarter in one of our tests. Real carriers in such a crystal may hop as small polarons, which are left out.", "The remaining notes are on the crystal's structure and ground state.", "In our tests on five chlorides and bromides, the gap in r²SCAN with a U was up to 1.5 eV too narrow.", "r²SCAN+U+rVV10 can choose the wrong magnetic order, or give one to a crystal that really has none."], "caution": "Some of these results are doubtful; see the notes after them.", "structure": {"cell": {"a": 11.193}, "sites": [["Rb", "8c", 0.25, 0.25, 0.25], ["Sr", "4a", 0, 0, 0], ["Mn", "4b", 0.5, 0.5, 0.5], ["Br", "24e", 0.2627, 0, 0]], "relaxed_in": "r²SCAN+U+rVV10 (U = 1.7 eV on Mn)", "starting_structure": "a calculated one from the Alexandria database"}, "values": {"electron_mass_mₑ": 0.86, "electron_density_of_states_mass_mₑ": 0.63, "effective_density_of_conduction_states_at_300_K_per_cm3": 1.3e+19, "distance_to_the_next_conduction_band_of_its_spin_eV": 0.02, "hole_mass_mₑ": 7.7, "hole_density_of_states_mass_mₑ": 12, "effective_density_of_valence_states_at_300_K_per_cm3": 9.8e+20, "distance_to_the_next_valence_band_of_its_spin_eV": 0.0}, "ground_state": {"method": "r²SCAN+U+rVV10", "program": "dft", "energy_above_hull_meV_per_atom": 59, "magnetic_order": "antiferromagnetic"}, "notes_on_the_results": {"notes": ["Two bands of one spin meet at the valence top, to within 5 meV.", "The magnetic cell is twice as large as the crystal's primitive cell. That folds the bands, so the next band can be the same one, brought from another wavevector.", "The remaining notes are on the crystal's structure and ground state.", "The spins lie 7.9 Å or more apart and hardly couple, so they would be paramagnetic at all but the lowest temperatures."], "on_the_method": {"known_error": "We have no test on magnets or on bands as narrow as its holes', whose masses depend strongly on the functional and the U, and whose real carriers often hop as small polarons."}}, "run_times": {"this_property": ["r²SCAN+U+rVV10 single point with band energies, 6 runs (20 atoms, 64 k-points, spin-polarised): from 11 s (bands at 16 k-points) to 3.1 min (bands at 320 k-points) on 16 vCPUs, summing to 7.4 min.", "BoltzTraP2, band interpolation and Boltzmann transport (20 atoms, 24 bands, 248 irreducible k-points): 13 s on 4 vCPUs (Intel Xeon).", "Together these used 2.0 vCPU-hours."]}}